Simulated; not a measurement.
{"formula": "Zn2GeO4", "space_group": "R-3", "property": "relaxed structure and ground state", "method": {"name": "r²SCAN", "program": "ABINIT 10.8.3", "in_general": "The crystal is relaxed with density functional theory in ABINIT, a plane-wave PAW code, using r²SCAN, a meta-GGA functional, with spin. DFT starts from a learned potential's guess (PET-MAD or PET-OMat) where that lies near the starting structure, and from the starting structure too where the guess goes far. A few collinear magnetic orders are tried wherever a moment survives, and the relaxation keeps the starting symmetry unless such an order lowers it. All this is at 0 K, for perfectly ordered crystals, without zero-point energy, spin–orbit coupling, a Hubbard U or long-range dispersion forces. ABINIT's PAW files are the JTH set, which was made with PBE.", "caveats": ["With this program's PAW files, the formation energies of some oxides, nitrides and fluorides lay 0.04 to 0.07 eV per atom from another program's in tests."]}, "values": {"volume_Å3_per_atom": 13.33, "density_g_per_cm3": 4.76, "formation_energy_eV_per_atom": -1.718, "band_gap_eV": 2.68, "least_direct_gap_eV": 2.68, "magnetic_order": "none"}, "structure": {"cell": {"a": 14.269, "c": 9.527}, "sites": [["Zn", "18f", 0.0218, 0.2117, 0.0843], ["Zn", "18f", 0.0244, 0.2153, 0.417], ["Ge", "18f", 0.0198, 0.2146, 0.7499], ["O", "18f", 0.0028, 0.3283, 0.7497], ["O", "18f", 0.0845, 0.2087, 0.9039], ["O", "18f", 0.0878, 0.2106, 0.5974], ["O", "18f", 0.1018, 0.2144, 0.2502]], "relaxed_in": "r²SCAN", "starting_structure": "a measured one from the Crystallography Open Database", "before_relaxation": {"space_group": "R-3", "cell": {"a": 14.27, "c": 9.581}, "sites": [["Zn", "18f", 0.021, 0.215, 0.083], ["Zn", "18f", 0.021, 0.215, 0.417], ["Ge", "18f", 0.021, 0.215, 0.75], ["O", "18f", 0.001, 0.329, 0.75], ["O", "18f", 0.091, 0.221, 0.904], ["O", "18f", 0.091, 0.222, 0.597], ["O", "18f", 0.109, 0.223, 0.25]]}}, "measured": ["Measured at an unlisted temperature: a = 14.270 Å and c = 9.581 Å (Soviet Physics Crystallography 15, 387, 1970; COD 9014631). The relaxed volume is 0.6% smaller. In the measured cell, the relaxed fractional coordinates put every atom within 0.16 Å of its measured place."], "notes_on_the_results": {"notes": ["Relaxed Zn₂GeO₄: space group R-3, 42 atoms in the primitive cell, 13.33 Å³ per atom, 4.76 g/cm³", "Neighbours: Zn1 and Zn2 have 4 O at 1.94 to 1.98 Å [ZnO₄ tetrahedron, angles 102 to 117°]. Ge has 4 O (3 at 1.76 and 1 at 1.77 Å) [GeO₄ tetrahedron, angles 105 to 112°]. O1, O2, O3 and O4 have 1 Ge at 1.76 to 1.77 Å and 2 Zn at 1.94 to 1.98 Å. The shortest Zn–Zn distance is 3.17 Å and Zn–Ge 3.17 Å.", "DFT ends in this structure both from the starting structure and from a learned potential's guess.", "Formation energy: −1.718 eV per atom, from hcp Zn (space group P6_3/mmc), Ge (space group Fd-3m) and O₂ molecules.", "Magnetism: no moments survive from a start with parallel spins.", "Band gap (r²SCAN): 2.68 eV, direct, at Γ."]}, "run_times": {"this_calculation": ["The learned potential PET-MAD, first guess at the structure, which DFT may not use (42 atoms): 16 s on 4 vCPUs (AMD EPYC).", "ABINIT, r²SCAN single point, 3 runs (42 atoms): from 13 min (54 k-points) to 16 min (2×2×2 k-mesh, spin-polarised, light settings) on 16 vCPUs, summing to 44 min.", "The learned potential PET-OMat, finite-difference Hessian to precondition DFT's relaxation, 2 runs (42 atoms): 15 to 17 s each on 4 vCPUs (Intel Xeon).", "ABINIT, r²SCAN relaxation, 2 runs (42 atoms, 2×2×2 k-mesh): 12 min (2 steps) and 44 min (6 steps) on 16 vCPUs.", "ABINIT, r²SCAN single point with band energies (42 atoms, 3×3×3 k-mesh, bands at 50 k-points): 21 min on 16 vCPUs (AMD EPYC).", "Together these used 32 vCPU-hours."]}}